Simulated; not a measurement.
{"formula": "BaHgSn", "space_group": "P6_3/mmc", "property": "surface energy and work function", "of": {"face": "(1 0 -1 1)", "termination": "half a plane of Ba, with Hg at 0.33 Å beneath it as cut"}, "method": {"name": "r²SCAN on a slab", "program": "dft", "known_error": "In our r²SCAN tests, work functions were 0.2 eV too low on average and up to 0.7 (37 faces of 16 crystals), and five elements' mean surface energies within 21% of measurement; compounds' are untested."}, "notes": ["The surface stress is rough: in our test on one face of a metal, it went from 0.8 to 1.9 N/m with the mesh and the thickness.", "The cut leaves half of one plane on each side, and a face that ends in a whole plane can have very different values.", "The cut breaks 13.4 Ba–Hg (3.74 Å), 9.5 Ba–Sn (3.74 Å) and 3.8 Hg–Sn (2.85 Å) bonds per nm², for the two new faces together.", "The slab is bare and stoichiometric. A learned potential (PET-OMat) chose its cut and starting positions, from which r²SCAN relaxed it, with its middle held. A reconstruction may have been missed, and no other thickness was tried.", "The values leave out spin–orbit coupling."], "caution": "Some of these results are doubtful; see the notes after them.", "values": {"surface_energy_J_per_m2": 0.59, "work_function_eV": 2.58, "tensile_surface_stress_averaged_over_directions_N_per_m": 0.5, "outer_atoms_move_out_from_slab_middle_A": {"Ba": -0.39}}, "structure": {"cell": {"a": 4.944, "c": 9.69}, "sites": [["Ba", "2a", 0, 0, 0], ["Hg", "2c", "1/3", "2/3", 0.25], ["Sn", "2d", "1/3", "2/3", 0.75]], "relaxed_in": "r²SCAN", "starting_structure": "a measured one from the Crystallography Open Database", "slab": {"atoms": 48, "thickness_A": 15.7, "surface_cell": {"a": 9.89, "b": 10.88, "gamma": 76.9}}}, "ground_state": {"method": "r²SCAN", "program": "dft", "energy_above_hull_meV_per_atom": 0, "magnetic_order": "none"}, "notes_on_the_results": {"notes": ["Relaxing forms new Hg–Sn bonds of 2.91 Å in place of severed ones.", "It moves Hg atoms by up to 2.7 Å, so the values are of a face that has rearranged, and may no longer end as it was cut.", "Relaxed in a learned potential, the crystal itself gains a little by distorting, which may have lowered this surface energy by up to 0.04 J/m².", "Another cut of this face gives 0.66 J/m², as the mean of its two sides."]}, "run_times": {"this_property": ["The learned potential PET-OMat, first guess at the structure, which DFT may not use (6 atoms): 10 s on 4 vCPUs (Intel Xeon).", "The learned potential PET-OMat, screening and relaxations of candidate slabs, 4 runs (at most 112 atoms): from 36 s (1 face) to 3.8 min (13 faces) on 16 vCPUs, summing to 7.1 min.", "r²SCAN relaxation in a fixed cell, 4 runs (cell with vacuum): from 37 s (24 atoms, 40 k-points, 7 steps) to 3.1 min (48 atoms, 16 k-points, 8 steps) on 16 vCPUs (AMD EPYC), summing to 6.6 min.", "r²SCAN single point, 7 runs: from 20 s (12 atoms, 539 k-points) to 2.2 min (48 atoms, 30 k-points, cell with vacuum) on 16 vCPUs, summing to 7.4 min.", "r²SCAN single point (6 atoms, 935 k-points): 80 s on 4 vCPUs (AMD EPYC).", "Together these used 5.7 vCPU-hours.", "These runs were for 4 cuts of its faces together."]}}